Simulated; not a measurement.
{"formula": "BaScBi", "space_group": "I4/mmm", "property": "plasma frequency and Fermi velocity", "method": {"name": "r²SCAN+rVV10", "program": "The DFT code and BoltzTraP2 26.3.1", "known_error": "In our tests on 28 metals, its plasma frequencies missed the measured ones by 13% in the median and were mostly too high, most of all in the magnets Fe and FeSn, at 1.7 and 2.6 times the measured."}, "notes": ["BoltzTraP2 interpolated the bands from 264 irreducible k-points. The sums over the Fermi surface are at 300 K, without spin–orbit coupling. The plasma frequency is Drude's, unscreened. All electrons are taken to have one mean free path λ, which isn't calculated. Correlations that make electrons heavier are left out.", "These are the figures of the magnetic order that is given, and can change much with that order.", "The remaining notes are on the crystal's structure and ground state.", "r²SCAN+rVV10 can give a metal moments that are too large, or that the real one lacks, and can choose the wrong order."], "structure": {"cell": {"a": 4.798, "c": 17.804}, "sites": [["Ba", "4e", 0, 0, 0.1732], ["Sc", "4c", 0, 0.5, 0], ["Bi", "4e", 0, 0, 0.3848]], "relaxed_in": "r²SCAN+rVV10", "starting_structure": "a calculated one from the Alexandria database"}, "values": {"plasma_frequency_eV": 1.68, "rms_fermi_velocity_1e5_m_per_s": 2.46, "resistivity_times_mean_free_path_1e-16_ohm_m2": 46.8, "lowest_plasma_frequency_eV": 0.69, "highest_plasma_frequency_eV": 2.0, "resistivity_times_mean_free_path_along_best_axis_1e-16_ohm_m2": 33.8, "resistivity_times_mean_free_path_along_worst_axis_1e-16_ohm_m2": 202, "spin_polarisation_of_current_percent": 59}, "ground_state": {"method": "r²SCAN+rVV10", "program": "dft", "energy_above_hull_meV_per_atom": 53, "magnetic_order": "ferromagnetic"}, "notes_on_the_results": {"notes": ["The plasma frequency is 2.00 eV in the ab plane and 0.69 along c, with a root mean square of 1.68.", "The resistivity times λ is 33.8 × 10⁻¹⁶ Ω m² in the ab plane and 202 along c, with a harmonic mean of 46.8.", "The mean plasma frequency is 1.50 eV for the majority spin and 0.76 eV for the minority spin, which add in squares. In these sums the two spins have 0.56 and 0.06 states per eV and atom, with root-mean-square velocities of 2.30 and 3.66 × 10⁵ m/s. With one relaxation time, the current's spin polarisation is 59%, in favour of the majority spin."]}, "run_times": {"this_property": ["r²SCAN+rVV10 single point with band energies, 5 runs (6 atoms, 512 k-points, spin-polarised): from 10 s (bands at 108 k-points) to 27 s (bands at 320 k-points) on 16 vCPUs (AMD EPYC), summing to 94 s.", "BoltzTraP2, band interpolation and Boltzmann transport, 3 runs (6 atoms, 9 bands): from 3 s (108 irreducible k-points) to 4 s (264 irreducible k-points) on 4 vCPUs (AMD EPYC), summing to 11 s.", "Together these used 26 vCPU-minutes."]}}